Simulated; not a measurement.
{"formula": "MgCo2SbO6", "space_group": "R3", "property": "surface energy and band edges", "of": {"face": "(0 1 -1 2)", "terminations": ["O, with O at 0.18 Å and Mg at 0.42 Å beneath it as cut", "O, with O at 0.09 Å and Co at 0.33 Å beneath it as cut"]}, "method": {"name": "r²SCAN+U (U = 2.3 eV on Co) on a slab", "program": "dft"}, "notes": ["The cut breaks 7.2 Co–O (1.94 to 2.02 Å), 3.6 Mg–O (2.03 Å) and 3.6 Sb–O (1.98 Å) bonds per nm², for the two new faces together.", "The slab's two sides differ, so its energy and stress are their means, and any pair of numbers is in the order of the terminations.", "With a U, the d or f electrons at a face may have several states, and no other was sought.", "The slab is bare and stoichiometric. A learned potential (PET-OMat) chose its cut.", "The values leave out spin–orbit coupling.", "The remaining notes are on the crystal's structure and ground state.", "In our tests on oxides, the gap in r²SCAN with a U missed measured ones by 0.5 eV on average, and was about as often too wide as too narrow.", "r²SCAN+U can choose the wrong magnetic order, or give one to a crystal that really has none."], "caution": "Some of these results are doubtful; see the notes after them.", "values": {"mean_surface_energy_J_per_m2": null, "ionisation_energy_eV": null, "electron_affinity_eV": null}, "structure": {"cell": {"a": 5.066, "c": 13.924}, "sites": [["Mg", "3a", 0, 0, 0], ["Co", "3a", 0, 0, 0.2], ["Co", "3a", 0, 0, 0.7202], ["Sb", "3a", 0, 0, 0.5146], ["O", "9b", 0.0148, 0.305, 0.1126], ["O", "9b", 0.0342, 0.6883, 0.2702]], "relaxed_in": "r²SCAN+U (U = 2.3 eV on Co)", "starting_structure": "a calculated one from the Alexandria database", "slab": {"atoms": 50, "thickness_A": 18.6, "surface_cell": {"a": 5.07, "b": 5.49, "gamma": 90.0}}}, "ground_state": {"method": "r²SCAN+U", "program": "dft", "energy_above_hull_meV_per_atom": 33, "magnetic_order": "ferromagnetic"}, "notes_on_the_results": {"notes": ["As cut, the slab has an electric field inside, from a polar cut or from charge that passes between its sides, and it wasn't relaxed. Another termination of this face needn't have one. Such a field tilts a slab's levels, and makes its energy depend on its thickness. So its figures are unreliable, and none is given as a value."], "on_the_method": {"known_error": "None applies, since it gives no value."}}, "run_times": {"this_property": ["The learned potential PET-OMat, first guess at the structure, which DFT may not use (10 atoms): 8 s on 4 vCPUs (AMD EPYC).", "The learned potential PET-OMat, screening and relaxations of candidate slabs, 4 runs (at most 96 atoms): from 90 s (1 face) to 3.6 min (14 faces) on 16 vCPUs (AMD EPYC), summing to 8.7 min.", "r²SCAN+U single point, 9 runs (spin-polarised): from 42 s (50 atoms, 16 k-points, cell with vacuum) to 45 min (60 atoms, 88 k-points, cell with vacuum) on 16 vCPUs, summing to 95 min.", "r²SCAN+U single point, 4 runs (10 atoms, spin-polarised): from 35 s (96 k-points) to 62 s (108 k-points) on 4 vCPUs (Intel Xeon), summing to 3.2 min.", "r²SCAN+U single point (90 atoms, 55 k-points, spin-polarised, cell with vacuum): 37 min on 32 vCPUs (Intel Xeon).", "r²SCAN+U single point with band energies (10 atoms, 4×4×4 k-mesh, bands at 1 k-point, spin-polarised): 13 s on 4 vCPUs (Intel Xeon).", "HSE06 single point with band energies (10 atoms, 4×4×4 k-mesh, bands at 2 k-points, spin-polarised): 45 s on 16 vCPUs (AMD EPYC).", "Together these used 48 vCPU-hours.", "These runs were for 4 cuts of its faces together."]}}